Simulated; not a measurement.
{"formula": "Mn2PdZn9", "space_group": "C2/m", "property": "magnetic ground state among collinear orders", "method": {"name": "r²SCAN", "program": "dft", "known_error": "On metals of V to Ni other than oxides and halides in our tests, it told rightly whether a magnet has a net moment or is an antiferromagnet in 82 of 96, made strong magnets' net moments 14% too large on average, and gave moments to 13 of 22 that have no magnetic order. Its competing phases and elements may have used any of our builds. Put on one zero, their energies agreed within 0.13 meV per atom in nine of ten, but about one magnetic run in fifty ended in another state."}, "notes": ["The moments are spins alone, and a site's is that within a sphere whose radius is about 0.4 of its atom's shortest bond.", "Plain r²SCAN's moments in the antiferromagnetic metals that we tested were about right where the measured ones are large, but 1 to 2 μB too high where those are about 2 μB or less. Plain r²SCAN also gives moments, small or large, to many metals that have no magnetic order."], "caution": "Some of these results are doubtful; see the notes after them.", "structure": {"cell": {"a": 11.594, "b": 3.719, "c": 8.683, "beta": 115.75}, "sites": [["Mn", "4i", 0.0798, 0, 0.7416], ["Pd", "2a", 0, 0, 0], ["Zn", "2d", 0, 0.5, 0.5], ["Zn", "4i", 0.1671, 0, 0.5023], ["Zn", "4i", 0.2465, 0, 0.2453], ["Zn", "4i", 0.3337, 0, 0.0059], ["Zn", "4i", 0.4157, 0, 0.7519]], "relaxed_in": "r²SCAN", "starting_structure": "a calculated one from the Alexandria database"}, "values": {"magnetic_order": "antiferromagnetic", "kind_of_order_is_decided_in_this_method": true, "net_moment_μB_per_formula_unit": 0.0, "site_moments_μB": {"Mn": [3.71, -3.71]}, "list_of_orders": [{"order": "the ground state's order (spins opposed in all of the Mn–Mn pairs at 3.76 Å, none at 3.82 Å, all at 4.80 Å and all at 5.52 Å)", "energy_meV_per_magnetic_atom": -15.3}, {"order": "spins opposed in none of the Mn–Mn pairs at 3.76 Å, none at 3.82 Å, all at 4.80 Å and all at 5.52 Å", "energy_meV_per_magnetic_atom": -14.0}, {"order": "spins opposed in none of the Mn–Mn pairs at 3.76 Å, none at 3.82 Å, all at 4.80 Å and none at 5.52 Å", "energy_meV_per_magnetic_atom": -8.8}, {"order": "spins opposed in none of the Mn–Mn pairs at 3.76 Å, none at 3.82 Å, none at 4.80 Å and all at 5.52 Å", "energy_meV_per_magnetic_atom": -8.6}, {"order": "parallel spins", "energy_meV_per_magnetic_atom": 0}]}, "ground_state": {"method": "r²SCAN", "program": "dft", "energy_above_hull_meV_per_atom": 49}, "notes_on_the_results": {"notes": ["By their coarse meshes of k-points, the list's energies can be several meV off.", "Spins are parallel out to 3.72 Å, and opposed in all of the Mn–Mn pairs at 3.78 Å and in all at 4.88 Å. The spins form alternating (001) layers, 3.8 to 4.0 Å apart.", "This is the lowest state found from 12 collinear starts. The list's distances and energies, per Mn, are from rougher runs with fewer k-points, on the structure relaxed from parallel spins. With the two compared states relaxed and with the full k-points, this state lies 27 meV per Mn below parallel spins. The list leaves out further states, from −8.0 up."]}}